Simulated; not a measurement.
{"formula": "Ba2AsS3Cl", "space_group": "Pnma", "property": "relaxed structure and formation energy", "method": {"name": "r²SCAN+rVV10", "program": "dft"}, "notes": ["A learned potential took the relaxation's first steps, and DFT finished it. No distortion of lower symmetry was looked for, except any that an order of spins or orbitals brings, so the crystal may be unstable against one.", "The hull is built from a list of measured and predicted phases of these elements, in the same method. Most of those were relaxed by a learned potential and then loosely by DFT, which in a few left the potential's cell as it was.", "A label such as Ba1 counts that element's sites, in the structure's order.", "Our list of phases has no other structure of this formula, so none was compared.", "The gap in r²SCAN+rVV10 is typically 20 to 30% too narrow, by our tests."], "structure": {"cell": {"a": 11.856, "b": 6.783, "c": 9.661}, "sites": [["Ba", "4c", 0.1228, 0.25, 0.1456], ["Ba", "4c", 0.162, 0.25, 0.6903], ["As", "4c", 0.4076, 0.25, 0.9721], ["S", "4c", 0.3906, 0.25, 0.2028], ["S", "8d", 0.2085, 0.5013, 0.4192], ["Cl", "4c", 0.4505, 0.25, 0.6115]], "relaxed_in": "r²SCAN+rVV10", "before_relaxation": {"source": "a calculated one from the Open Quantum Materials Database", "space_group": "Pnma", "cell": {"a": 12.063, "b": 6.859, "c": 9.738}, "sites": [["Ba", "4c", 0.1223, 0.25, 0.1482], ["Ba", "4c", 0.1616, 0.25, 0.6903], ["As", "4c", 0.4072, 0.25, 0.972], ["S", "4c", 0.3892, 0.25, 0.2025], ["S", "8d", 0.2094, 0.5028, 0.4192], ["Cl", "4c", 0.4534, 0.25, 0.6123]]}}, "values": {"formation_energy_eV_per_atom": -1.857, "energy_above_hull_meV_per_atom": 0, "cohesive_energy_eV_per_atom": 4.44, "band_gap_eV": 2.81, "gap_is_direct": false, "least_direct_gap_eV": 2.9, "density_g_per_cm3": 4.11, "volume_Å3_per_atom": 27.75, "magnetic_order": "none", "dimensions_of_bonding": 3, "is_polar": false, "nearest_neighbours_Å": {"As–S": 2.24, "Ba–S": 3.12, "Ba–Cl": 3.16}, "neighbours": {"Ba1": "6 S at 3.12 to 3.41 Å and 3 Cl (1 at 3.22 and 2 at 3.52 Å)", "Ba2": "2 Cl at 3.16 and 3.50 Å, 6 S (2 at 3.17, 2 at 3.18 and 2 at 3.45 Å) and 1 As at 3.40 Å [3 more As at 3.99 to 4.08 Å]", "As": "3 S at 2.24 Å and 1 Ba at 3.40 Å", "S1": "1 As at 2.24 Å and 4 Ba (1 at 3.12, 1 at 3.22 and 2 at 3.45 Å)", "S2": "1 As at 2.24 Å and 4 Ba at 3.17 to 3.41 Å", "Cl": "5 Ba at 3.16 to 3.52 Å"}, "lowest_mixture_of_other_formulas": [{"formula": "Ba2As2S5", "space_group": "Pca2_1", "share_of_atoms": 0.643, "formation_energy_eV_per_atom": -1.307, "structure_is_from": "the Materials Project"}, {"formula": "BaCl2", "space_group": "Pnma", "share_of_atoms": 0.214, "formation_energy_eV_per_atom": -3.03, "structure_is_from": "the Materials Project"}, {"formula": "BaS", "space_group": "Fm-3m", "share_of_atoms": 0.143, "formation_energy_eV_per_atom": -2.448, "structure_is_from": "the Materials Project"}], "energy_above_that_mixture_meV_per_atom": -18}, "notes_on_the_results": {"notes": ["Through its 6 S and 3 Cl, Ba1 shares faces with 3 Ba and 1 As, edges with 5 Ba, and corners with 9 Ba and 3 As. Through its 6 S and 2 Cl, Ba2 shares faces with 3 Ba, edges with 3 Ba and 3 As, and corners with 9 Ba. Through its 3 S, As shares a face with 1 Ba, edges with 3 Ba, and corners with 3 Ba.", "The formation energy is relative to bcc Ba, grey As, orthorhombic S₈ and Cl₂ molecules.", "The relaxed crystal is itself among the listed phases, one from OQMD.", "No moments survive from a start with parallel spins.", "The band gap is indirect, from Γ to the zone-boundary point k = (0.5, 0, 0.5). The least direct gap lies at Γ. Here k is in the reciprocal axes of the conventional cell."], "on_the_method": {"known_error": "On compounds with a large volume per atom in our tests, it missed measured formation enthalpies by 0.06 eV per atom and volumes by 1.7% on average. Its competing phases and elements may have used any of our builds. Put on one zero, their energies agreed within 0.13 meV per atom in nine of ten, but about one magnetic run in fifty ended in another state."}}, "run_times": {"relaxation_and_ground_state": ["The learned potential PET-MAD, first guess at the structure, which DFT may not use (28 atoms): 22 s on 4 vCPUs (Intel Xeon).", "r²SCAN+rVV10 single point, 2 runs (28 atoms): 18 s (48 k-points) and 22 s (12 k-points, spin-polarised) on 16 vCPUs (Intel Xeon).", "r²SCAN+rVV10 relaxation (28 atoms, 12 k-points, 6 steps): 33 s on 16 vCPUs (Intel Xeon).", "r²SCAN+rVV10 single point with band energies, 2 runs (28 atoms, 12 k-points): 16 s (bands at 16 k-points) and 29 s (bands at 45 k-points) on 16 vCPUs (Intel Xeon).", "Together these used 33 vCPU-minutes."]}}